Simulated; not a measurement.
{"formula": "CaScAs", "space_group": "P4/nmm", "property": "orbital make-up of the electronic states", "method": {"name": "r²SCAN, with Löwdin's projections of the states", "program": "our DFT code", "known_error": "In our tests on 61 crystals, our DFT code and VASP agreed within 0.05 eV on a centre and 1 point on a share nine times in ten, but another choice of orbitals often changes a share by 10 to 60% of itself, and typically moves a centre by 0.1 eV, or by 0.3 for an early metal's d and 0.7 for a metal's p."}, "notes": ["Our DFT code projects the states on free atoms' orbitals, made orthogonal by Löwdin's method, and our own script averages over energy, so counts and shares are approximate.", "A shell's centre is the mean energy of the middle 80% of its filled states, over all its element's atoms, and its marks are the means around their 10% and 90% points. Its count includes its share of the bonds, so a formally empty shell has one too.", "Energies are from the Fermi level, and states are counted down to −17 eV. A shell may have gaps between its marks, so its centre is a mean and needn't be a level. Weight in a distant band can pull a mark far out, and the centre too.", "Densities of states are of both spins, and are converged to about 5%, except beside narrow peaks and in dips. Those at the Fermi level are averaged over about 0.1 eV, so beside a steep edge they take in its tail.", "The rest of the states lies in shells that aren't named, such as most elements' outer s, or in no orbital, as between the atoms. Most metals' empty p shells aren't projected on, so their neighbours' counts and shares take in part of that weight.", "The empty d shell of Ca is projected on for the shares, and not for the counts.", "The d shells of Ca and Sc are wide enough to take in part of the neighbours' states, so their weight in the filled states and at the Fermi level can be too high."], "caution": "The crystal's structure or ground state is in some doubt; see the notes after the results.", "values": {"filled_shells": {"Sc 3d": {"electrons_per_atom": 2.0, "centre_eV": -1.21, "lower_mark_eV": -4.6, "upper_mark_eV": -0.1}, "As 4s": {"electrons_per_atom": 1.7, "centre_eV": -11.01, "lower_mark_eV": -11.3, "upper_mark_eV": -10.1}, "As 4p": {"electrons_per_atom": 4.5, "centre_eV": -3.01, "lower_mark_eV": -4.1, "upper_mark_eV": -1.9}}, "states_at_the_fermi_level_per_eV_per_atom": 0.31, "mean_states_per_eV_per_atom_in_ranges_from_the_fermi_level": {"−1.5 to 0 eV": 0.44, "−0.3 to 0 eV": 1.19, "0 to 0.3 eV": 0.29, "0 to 1.5 eV": 0.64}, "shares_at_the_fermi_level_percent": {"Sc 3d": 58, "Ca 3d": 18, "As 4p": 9, "As 4s": 1, "the rest": 14}, "states_at_the_fermi_level_per_eV_per_atom_of_its_element": {"Ca 3d": 0.17, "Sc 3d": 0.54, "As 4s": 0.008, "As 4p": 0.081}}, "structure": {"origin_choice": 2, "cell": {"a": 4.23, "c": 7.867}, "sites": [["Ca", "2c", 0.25, 0.25, 0.35], ["Sc", "2a", 0.75, 0.25, 0], ["As", "2c", 0.25, 0.25, 0.7475]], "relaxed_in": "r²SCAN", "starting_structure": "a calculated one from the Alexandria database"}, "ground_state": {"method": "r²SCAN", "program": "our DFT code", "energy_above_hull_meV_per_atom": 58, "magnetic_order": "antiferromagnetic"}, "notes_on_the_results": {"notes": ["Within 1.5 eV of the Fermi level the density of states, per eV and atom and averaged over about 0.1 eV, is highest (1.39) at −0.25 eV. It stays above half of that from −0.53 to −0.03 eV. Unaveraged, it is under 0.002, as in a gap or a very light band, from about −1.58 to −0.93 eV.", "The remaining notes are on the crystal's structure and ground state.", "DFT often gives a metal weak moments that the real one lacks, so this one's may not be real.", "In its magnetic order, a distortion strains the crystal by up to 1.1%, which is averaged out in the structure that is given."]}, "run_times": {"this_property": ["Our DFT code, r²SCAN single point with density of states, 2 runs (12 atoms, 7×7×7 k-mesh, 12×12×12 k-mesh for the density of states, spin-polarised): 57 to 59 s each on 16 vCPUs (AMD EPYC).", "Of these, the runs added for the analysis of the shells (methods run: r²SCAN) used 16 vCPU-minutes.", "Of these, the runs added for the analysis of the Fermi level (methods run: r²SCAN) used 15 vCPU-minutes.", "A calculation may also rest on runs that weren't added for it."]}}